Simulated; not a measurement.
{"formula": "Mg5Pd6Ga", "space_group": "Immm", "property": "Bader charges", "method": {"name": "r²SCAN, with Bader's analysis of the density", "program": "our DFT code", "known_error": "In our tests on over 100 crystals, our DFT code's and VASP's mean charges of an element differed by 0.01 e in the median, and by about 0.3 e at most, in perchlorates, where our DFT code's match a calculation with all the electrons."}, "notes": ["Sites are numbered by element in the order of the structure's list, and are given only where an element's atoms differ by 0.05 e or more.", "A Bader charge is not an oxidation state: in a salt it's usually smaller, and in an alloy it also counts how the atoms share the space.", "Our own script averages the atoms' charges, and gives any maximum of the density on a bond between two like atoms of a non-metal or metalloid to those atoms.", "Electrons between the atoms, as in an electride, count as an atom's unless the density has a maximum there."], "values": {"mean_charges_e": {"Mg": 1.59, "Pd": -1.39, "Ga": 0.39}, "charges_of_unlike_sites_e": {"Pd1": -1.24, "Pd2": -1.46}, "mean_basin_volumes_Å3": {"Mg": 5.5, "Pd": 24.1, "Ga": 13.5}}, "structure": {"cell": {"a": 4.451, "b": 6.245, "c": 13.332}, "sites": [["Mg", "2a", 0, 0, 0], ["Mg", "4i", 0, 0, 0.3292], ["Mg", "4j", 0.5, 0, 0.1656], ["Pd", "4h", 0, 0.2385, 0.5], ["Pd", "8l", 0, 0.2564, 0.1622], ["Ga", "2d", 0.5, 0, 0.5]], "relaxed_in": "r²SCAN", "starting_structure": "a calculated one from the Alexandria database"}, "ground_state": {"method": "r²SCAN", "program": "our DFT code", "energy_above_hull_meV_per_atom": 0, "magnetic_order": "none"}, "run_times": {"this_property": ["Our DFT code, r²SCAN single point with Bader charges (12 atoms, 480 k-points): 49 s on 4 vCPUs (AMD EPYC)."]}}